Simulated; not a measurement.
{"title": "On HfF₄(100), one Hf atom takes 2 CH₃CN", "sort": "ligand addition", "process": "A model of a step in thermal atomic layer etching. Materials and reagents are varied systematically, so this pair needn't be a known or workable etch.", "surface": "HfF₄(100). The reacting atom is one of the top Hf atoms, chosen for its low coordination. It starts with 6 F as neighbours, of which 1 F is terminal.", "notation": "Each energy is that of its equation's right side less the left, so it's negative where energy is released. What isn't in square brackets is a gas.", "series": [{"series": "On fluorides and fluorinated surfaces, a metal atom takes 2 CH₃CN", "what_changes": "the surface", "here": "HfF₄(100)"}, {"series": "On HfF₄(100), one Hf atom takes 2 of a neutral base", "what_changes": "the ligand", "here": "CH₃CN"}, {"series": "On HfF₄(100), one Hf atom takes one CH₃CN after another", "what_changes": "their number", "here": 2}], "method": {"slab": "The slab was cut from the crystal, at r²SCAN+rVV10's lattice, as a stoichiometric and nonpolar one whose ending the learned potential PET-MAD chose. Both its sides were relaxed in r²SCAN+rVV10 before its lowest atoms were held. For this record DFT relaxed all but the 54 held atoms of the slab's 160 (Hf₃₂F₁₂₈), in a periodic cell of 12.51 by 12.51 Å at 104° (1.52 nm²) that is 32.5 Å high.", "dft": "Plane-wave PAW DFT in our DFT code, with a cutoff of 570 eV (around which the plane waves fade out), the Γ point alone, Gaussian smearing of 0.02 eV and a dipole correction. Each gas is one molecule in a box, at the same cutoff. Structures were converged on r²SCAN+rVV10's own forces, to 0.03 eV/Å unless a doubt says otherwise, by our optimiser, in which a learned potential only chooses the next point. Each energy is then a single point with a search for lower electronic states, magnetic ones included. The values in HSE06-D3(BJ), rev-vdW-DF2, RPBE and ωB97M-V are such single points on r²SCAN+rVV10's structures, and not those methods' own minima or saddles. RPBE has no dispersion term, so can put a state that dispersion binds, as it does a large adsorbed molecule, far too high.", "search": "Each changed surface was searched with the potential PET-MAD-S 1.6, learned from r²SCAN without spin, with D3(BJ) added, in 144 to 480 relaxations from random starts, short hot dynamics, ligands placed anew and hops of anions. Only forms in which every ligand is whole and bonded to the reacting atom, and no other metal atom has moved by over 1.6 Å, were counted. Those counts include a deeper search, from new starts and with more moves of anions, for the surface with 2 CH₃CN on its Hf atom and the surface without its Hf atom and 4 F. The vacancy was also searched without the limit on moves, which gained 0.1 eV at most. Molecules' shapes and spins were searched with the learned potential OrbMol-v2. DFT relaxed the lowest one or few of each, and its own lowest is given. A lower form may exist.", "crystal": "The bulk crystal is HfF₄ in the space group C2/c, relaxed in r²SCAN+rVV10, with a 3×3×4 mesh of k-points."}, "known_errors": ["This sort of step hasn't been checked against measurements on surfaces.", "A search with twice the effort and another seed led DFT to a form of one of the changed surfaces over 0.1 eV lower in 11 of 46 repeated cases (by up to 1.33 eV). Those repeats were made without any deeper search. On halides, slabs with 1.5 to 2.1 times the atoms changed 12 cases' energies by 0.076 eV on average (2.1% of their mean size), and by at most 0.22. VASP, on the same structures and where it found the same total moments, changed 26 cases' energies by 0.035 eV on average (1.3% of their mean size), and by at most 0.18. A finer k-mesh changed 24 cases' energies by 0.007 eV on average (0.2% of their mean size), and by at most 0.08.", "With two or more ligands on the atom, one search alone can miss a far lower form. ", "Molecules and crystals passed our check of the changes between like cases, against measured or tabulated enthalpies, which include the vibrations that these energies lack. r²SCAN+rVV10's mean errors, with their shares of the enthalpies' mean size, were 0.17 eV (5%) for 19 sublimations of halides, 0.10 eV (9%) for 13 gaseous dimers and adducts, 0.31 eV (33%) for 9 gas reactions that each exchange two to four F for Cl (half of it from InF₃ alone) and 0.33 eV (35%) for 4 reactions that form gaseous acetylacetonates. In the first two groups its values mostly lie above the enthalpies. On r²SCAN+rVV10's structures the four shares were 4, 8, 50 and 52% in HSE06-D3(BJ); 11, 10, 39 and 46% in rev-vdW-DF2; 43, 42, 41 and 53% in RPBE; 4, 5, 35 and 24% in ωB97M-V.", "Energies are electronic ones, extrapolated to no smearing, with no zero-point, thermal or entropy terms and no spin–orbit coupling. They hold for this slab and coverage, and the slab's size wasn't varied for this case.", "These are differences between minima. No barrier was calculated, nor any decomposition of the ligands, and each gas is the one written molecule, though some would condense or form larger ones."], "values": [{"quantity": "energy to take up the last ligand", "definition": "[the surface with 1 CH₃CN on its Hf atom] + CH₃CN → [the surface with 2 CH₃CN on its Hf atom]", "eV": {"r²SCAN+rVV10": -1.05, "HSE06-D3(BJ)": -0.93, "rev-vdW-DF2": -0.87, "RPBE": -0.02, "ωB97M-V": -1.06}, "agreement": "The 4 methods with dispersion agree on the sign, and span 0.19 eV, or 18% of r²SCAN+rVV10's value."}, {"quantity": "energy for the atom to leave with its ligands", "definition": "[the surface with 2 CH₃CN on its Hf atom] → [the surface without its Hf atom and 4 F] + HfF₄(CH₃CN)₂", "eV": {"r²SCAN+rVV10": 5.03, "HSE06-D3(BJ)": 4.52, "rev-vdW-DF2": 3.87, "RPBE": 0.84, "ωB97M-V": 5.11}, "agreement": "The 4 methods with dispersion agree on the sign, and span 1.24 eV, or 25% of r²SCAN+rVV10's value. RPBE, without dispersion, has the same sign as r²SCAN+rVV10."}, {"quantity": "energy for the atom to leave as its plain halide", "definition": "[the starting surface] → [the surface without its Hf atom and 4 F] + HfF₄", "eV": {"r²SCAN+rVV10": 3.65, "HSE06-D3(BJ)": 3.23, "rev-vdW-DF2": 2.69, "RPBE": 0.81, "ωB97M-V": 3.69}, "agreement": "The 4 methods with dispersion agree on the sign, and span 1.00 eV, or 27% of r²SCAN+rVV10's value. RPBE, without dispersion, has the same sign as r²SCAN+rVV10."}, {"quantity": "energy of the whole removal from this site", "definition": "[the starting surface] + 2 CH₃CN → [the surface without its Hf atom and 4 F] + HfF₄(CH₃CN)₂", "eV": {"r²SCAN+rVV10": 2.25, "HSE06-D3(BJ)": 1.97, "rev-vdW-DF2": 1.51, "RPBE": 0.13, "ωB97M-V": 2.33}, "agreement": "The 4 methods with dispersion agree on the sign, and span 0.82 eV, or 36% of r²SCAN+rVV10's value. RPBE, without dispersion, has the same sign as r²SCAN+rVV10."}, {"quantity": "energy of the whole removal from the bulk crystal", "definition": "[one Hf atom's share of the bulk crystal] + 2 CH₃CN → HfF₄(CH₃CN)₂", "eV": {"r²SCAN+rVV10": 1.33, "HSE06-D3(BJ)": 1.13, "rev-vdW-DF2": 0.8, "RPBE": -0.19, "ωB97M-V": 1.41}, "agreement": "The 4 methods with dispersion agree on the sign, and span 0.61 eV, or 46% of r²SCAN+rVV10's value. RPBE, without dispersion, has the opposite sign to r²SCAN+rVV10."}], "notes": ["In the search for the surface with 2 CH₃CN on its Hf atom, the learned potential met a form 0.16 eV below its own lowest, in which a ligand was no longer bonded to the reacting atom, and which DFT didn't calculate. That form was passed over, so the state may be metastable."], "states": {"about": "All of these are r²SCAN+rVV10's, unless a key names another method. An atom's number is its place in the cell, and a bonded neighbour is any atom within about 1.3 times the sum of the covalent radii. A slab's gap and edges are those of the whole thin slab at its k-points, surface states and underside included, so they aren't the material's own. Where a molecule has no bound empty level, its LUMO is a state of its box. The dipole is the whole cell's, and is positive where its positive end is on top. Numbers differ from state to state. Positions are those of the reacting atom, its ligands and their bonded neighbours, or of the atoms around a vacancy, with the vacuum along +z.", "each": [{"state": "the starting surface", "formula": "Hf₃₂F₁₂₈", "bonded_neighbours_Å": {"Hf30": "F148 1.87, F128 2.01, F134 2.02, F117 2.02, F139 2.04, F109 2.11"}, "bonds_that_tie_it_to_the_surface_Å": {"Hf30": [2.01, 2.02, 2.02, 2.04, 2.11]}, "bader_charges_e": {"Hf30": 2.91}, "gap_eV": {"r²SCAN+rVV10": 6.05, "HSE06-D3(BJ)": 7.61}, "band_edges_from_the_vacuum_eV": {"r²SCAN+rVV10": {"highest_filled": -10.83, "lowest_empty": -4.78}, "HSE06-D3(BJ)": {"highest_filled": -11.99, "lowest_empty": -4.38}}, "dipole_e_Å": 0.0, "positions_Å": "Hf30 4.20 6.51 17.83; F109 5.38 6.00 16.17; F117 4.10 4.52 18.15; F128 5.95 7.34 18.35; F134 3.69 8.34 17.14; F139 2.76 6.08 16.46; F148 3.32 6.80 19.46"}, {"state": "the surface with 1 CH₃CN on its Hf atom", "formula": "Hf₃₂C₂H₃NF₁₂₈", "other_starts_relaxed_by_dft_lie_higher_by_eV": [0.16, 0.34, 0.45], "bonded_neighbours_Å": {"Hf30": "F148 1.88, F128 2.07, F117 2.07, F134 2.07, F139 2.09, F109 2.10, N161 2.27"}, "bonds_that_tie_it_to_the_surface_Å": {"Hf30": [2.07, 2.07, 2.07, 2.09, 2.1]}, "ligands'_bonds_to_metal_atoms_Å": ["CH₃CN: N161–Hf30 2.27"], "rise_from_its_starting_place_Å": 0.02, "bader_charges_e": {"Hf30": 2.92, "N161": -1.43, "sum over the ligands": 0.12}, "gap_eV": {"r²SCAN+rVV10": 5.99, "HSE06-D3(BJ)": 7.36}, "dipole_e_Å": 0.69}, {"state": "the surface with 2 CH₃CN on its Hf atom", "formula": "Hf₃₂C₄H₆N₂F₁₂₈", "other_starts_relaxed_by_dft_lie_higher_by_eV": [0.0, 0.2, 0.35], "bonded_neighbours_Å": {"Hf30": "F109 1.90, F117 2.08, F148 2.08, F128 2.11, F134 2.14, F139 2.18, N161 2.32, N167 2.34"}, "bonds_that_tie_it_to_the_surface_Å": {"Hf30": [2.08, 2.08, 2.11, 2.14, 2.18]}, "ligands'_bonds_to_metal_atoms_Å": ["CH₃CN: N161–Hf30 2.32", "CH₃CN: N167–Hf30 2.34"], "rise_from_its_starting_place_Å": 0.12, "bader_charges_e": {"Hf30": 2.92, "N161": -1.39, "N167": -1.4, "sum over the ligands": 0.19}, "gap_eV": {"r²SCAN+rVV10": 5.47, "HSE06-D3(BJ)": 6.78}, "band_edges_from_the_vacuum_eV": {"r²SCAN+rVV10": {"highest_filled": -8.93, "lowest_empty": -3.46}, "HSE06-D3(BJ)": {"highest_filled": -9.82, "lowest_empty": -3.05}}, "dipole_e_Å": 1.11, "positions_Å": "Hf30 4.25 6.50 17.95; F109 4.34 6.90 19.81; F117 3.77 4.49 18.19; F128 5.81 7.92 17.94; F134 5.40 6.02 16.21; F139 2.90 6.05 16.30; F148 3.50 8.30 17.24; N161 2.08 6.51 18.77; C162 1.23 6.26 19.51; C163 0.20 5.92 20.45; H164 -0.54 5.28 19.96; H165 0.65 5.37 21.27; H166 -0.27 6.83 20.81; N167 6.17 5.40 18.72; C168 6.98 5.07 19.46; C169 7.98 4.69 20.41; H170 8.40 3.71 20.14; H171 8.77 5.44 20.41; H172 7.53 4.63 21.40"}, {"state": "CH₃CN", "formula": "C₂H₃N", "bader_charges_e": {"N1": -1.26}}, {"state": "the surface without its Hf atom and 4 F", "formula": "Hf₃₁F₁₂₄", "other_starts_relaxed_by_dft_lie_higher_by_eV": [0.05, 0.13, 0.31], "bonded_neighbours_Å": {"F136": "Hf30 1.91", "F115": "Hf24 1.88", "Hf21": "F126 1.88, F138 1.89, F108 2.01, F109 2.11, F125 2.13, F112 2.14", "Hf24": "F115 1.88, F140 1.89, F141 2.03, F116 2.07, F121 2.11, F130 2.13", "Hf29": "F143 1.86, F129 2.03, F123 2.05, F128 2.06, F127 2.06, F137 2.08", "Hf22": "F52 2.02, F50 2.03, F112 2.04, F53 2.04, F45 2.08, F118 2.08, F111 2.09", "F126": "Hf21 1.88", "Hf25": "F139 1.88, F131 1.91, F122 2.13, F141 2.14, F117 2.15, F114 2.16, F108 2.20"}, "gap_eV": {"r²SCAN+rVV10": 5.8, "HSE06-D3(BJ)": 7.39}, "dipole_e_Å": -0.1, "positions_Å": "Hf21 -1.84 -3.47 17.81; Hf22 -2.16 -6.42 15.01; Hf24 2.93 2.53 17.92; Hf25 -0.41 0.39 17.89; Hf29 2.57 10.26 16.90; F115 2.97 4.06 19.01; F126 -1.27 -4.56 19.22; F136 2.88 6.15 16.21"}, {"state": "HfF₄(CH₃CN)₂", "formula": "HfC₄H₆N₂F₄", "bonded_neighbours_Å": {"Hf1": "F2 1.91, F4 1.91, F3 1.94, F5 1.94, N12 2.41, N6 2.41"}, "bader_charges_e": {"Hf1": 2.82, "F2": -0.72, "F3": -0.74, "F4": -0.72, "F5": -0.74, "N6": -1.34, "N12": -1.34}, "homo_lumo_gap_eV": {"r²SCAN+rVV10": 6.64, "HSE06-D3(BJ)": 8.15}, "positions_Å": "Hf1 10.09 11.19 10.12; F2 11.35 11.96 11.32; F3 8.50 11.14 11.23; F4 9.72 12.70 9.01; F5 11.26 10.16 8.96; N6 10.42 9.17 11.39; C7 10.68 8.29 12.09; C8 11.01 7.20 12.97; H9 11.06 6.27 12.41; H10 11.97 7.39 13.44; H11 10.25 7.11 13.75; N12 8.51 10.03 8.70; C13 7.75 9.63 7.95; C14 6.79 9.13 6.99; H15 7.29 8.50 6.26; H16 6.03 8.54 7.51; H17 6.31 9.96 6.49"}, {"state": "HfF₄", "formula": "HfF₄", "bonded_neighbours_Å": {"Hf1": "F5 1.89, F2 1.89, F4 1.89, F3 1.89"}, "bader_charges_e": {"Hf1": 2.78, "F5": -0.69}}]}, "run_times": ["r²SCAN+rVV10 relaxation in our DFT code, with the learned potential PET-MAD choosing the steps, 17 runs (155 to 172 atoms): 59 to 380 s each on 16 vCPUs (AMD EPYC, Intel Xeon).", "r²SCAN+rVV10 single point in our DFT code, with a search for lower electronic states, 17 runs (155 to 172 atoms): 144 to 985 s each on 16 vCPUs (AMD EPYC, AMD EPYC 9755, Intel Xeon, Intel Xeon 6975P-C).", "search for low forms with the learned potential PET-MAD and D3(BJ), 5 runs (155 to 172 atoms): 2,191 to 5,680 s each on 16 vCPUs (AMD EPYC, Intel Xeon).", "search for low forms with the learned potential PET-MAD and D3(BJ), 3 runs (155 to 160 atoms): 2,916 to 3,122 s each on 32 vCPUs (AMD EPYC).", "rev-vdW-DF2 single point in our DFT code, with a search for lower electronic states, 5 runs (155 to 172 atoms): 68 to 264 s each on 16 vCPUs (AMD EPYC, Intel Xeon).", "RPBE single point in our DFT code, with a search for lower electronic states, 5 runs (155 to 172 atoms): 55 to 176 s each on 16 vCPUs (AMD EPYC).", "HSE06-D3(BJ) single point in our DFT code, with a search for lower electronic states, 2 runs (155 to 160 atoms): 26 to 29 s each on one H200.", "ωB97M-V single point in our DFT code, with a search for lower electronic states, 2 runs (155 to 160 atoms): 72 to 75 s each on one H200.", "HSE06-D3(BJ) single point in our DFT code, with a search for lower electronic states, 3 runs (155 to 172 atoms): 26 to 32 s each on one H100.", "ωB97M-V single point in our DFT code, with a search for lower electronic states, 3 runs (155 to 172 atoms): 77 to 86 s each on one H100.", "search for a molecule's low forms with the learned potential OrbMol-v2, 3 runs (5 to 17 atoms): 13 to 31 s each on 8 vCPUs (AMD EPYC, Intel Xeon).", "r²SCAN+rVV10 relaxation of a molecule in our DFT code, with the learned potential OrbMol-v2 choosing the steps, 3 runs (5 to 17 atoms): 18 to 148 s each on 16 vCPUs (AMD EPYC, Intel Xeon).", "r²SCAN+rVV10 single point of a molecule in our DFT code, with a search for lower electronic states, 2 runs (5 to 6 atoms): 57 to 62 s each on 8 vCPUs (AMD EPYC, Intel Xeon).", "rev-vdW-DF2 single point of a molecule in our DFT code, with a search for lower electronic states, 2 runs (5 to 6 atoms): 22 to 24 s each on 8 vCPUs (AMD EPYC).", "RPBE single point of a molecule in our DFT code, with a search for lower electronic states, 2 runs (5 to 6 atoms): 11 to 12 s each on 8 vCPUs (AMD EPYC).", "HSE06-D3(BJ) single point of a molecule in our DFT code, with a search for lower electronic states (6 atoms): 26 s on 8 vCPUs (AMD EPYC).", "a run of our DFT code that needed more memory (6 atoms): 226 s on 8 vCPUs (Intel Xeon).", "ωB97M-V single point of a molecule in our DFT code, with a search for lower electronic states, 2 runs (6 to 17 atoms): 77 to 385 s each on 16 vCPUs (AMD EPYC, Intel Xeon).", "r²SCAN+rVV10 single point of a molecule in our DFT code, with a search for lower electronic states (17 atoms): 100 s on 16 vCPUs (AMD EPYC).", "rev-vdW-DF2 single point of a molecule in our DFT code, with a search for lower electronic states (17 atoms): 57 s on 16 vCPUs (Intel Xeon).", "RPBE single point of a molecule in our DFT code, with a search for lower electronic states (17 atoms): 22 s on 16 vCPUs (AMD EPYC).", "HSE06-D3(BJ) single point of a molecule in our DFT code, with a search for lower electronic states (17 atoms): 122 s on 16 vCPUs (AMD EPYC 9755).", "HSE06-D3(BJ) single point of a molecule in our DFT code, with a search for lower electronic states (5 atoms): 11 s on one H200.", "ωB97M-V single point of a molecule in our DFT code, with a search for lower electronic states (5 atoms): 17 s on one H100.", "r²SCAN+rVV10 single point of the bulk crystal in our DFT code, with a search for lower electronic states (30 atoms): 32 s on 16 vCPUs (AMD EPYC).", "rev-vdW-DF2 single point of the bulk crystal in our DFT code, with a search for lower electronic states (30 atoms): 13 s on 16 vCPUs (AMD EPYC).", "RPBE single point of the bulk crystal in our DFT code, with a search for lower electronic states (30 atoms): 12 s on 16 vCPUs (AMD EPYC).", "HSE06-D3(BJ) single point of the bulk crystal in our DFT code, with a search for lower electronic states (30 atoms): 26 s on one H200.", "ωB97M-V single point of the bulk crystal in our DFT code, with a search for lower electronic states (30 atoms): 43 s on one H200."]}